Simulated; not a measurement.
{"formula": "La2Si3O9", "space_group": "P6_3/m", "property": "elastic stiffness", "method": {"name": "r²SCAN, from the stresses under strains of about 1% with the atoms relaxed, at 0 K", "program": "dft", "known_error": "In our tests of r²SCAN on semiconductors and insulators without moments, the bulk modulus was typically 6% from the measured one (167 crystals), and the shear modulus 4%, mostly too high (57)."}, "notes": ["The constants are the independent ones, in Voigt's notation, with x along a and y in the plane of a and b.", "The first three moduli are a polycrystal's, as Hill's means of Reuss's and Voigt's bounds, and they give the sound speeds and the Debye temperature. The hydrostatic bulk modulus is a single crystal's, in the limit of zero pressure. The minimum conductivity is Cahill's estimate of what vibrations alone would carry in the same solid fully disordered, at high temperature, and isn't the crystal's.", "An elastically stable crystal can still have unstable vibrations.", "The remaining notes are on the crystal's structure and ground state.", "The gap in r²SCAN is typically 20 to 30% too narrow, by our tests."], "caution": "The crystal's structure or ground state is in some doubt; see the notes after the results.", "structure": {"cell": {"a": 6.786, "c": 10.161}, "sites": [["La", "4f", "1/3", "2/3", 0.0272], ["Si", "6h", 0.2738, 0.0398, 0.25], ["O", "6h", 0.0338, 0.7938, 0.25], ["O", "12i", 0.0419, 0.6362, 0.6175]], "relaxed_in": "r²SCAN", "starting_structure": "a calculated one from the Materials Project"}, "values": {"bulk_modulus_GPa": 59.6, "shear_modulus_GPa": 31.9, "young_modulus_GPa": 81.2, "poisson_ratio": 0.27, "elastically_stable": true, "elastic_constants_GPa": {"C11": 110, "C12": 39.6, "C13": 32.0, "C33": 109, "C44": 25.7}, "density_g_per_cm3": 4.15, "hydrostatic_bulk_modulus_GPa": 59.6, "bulk_modulus_bounds_GPa": [59.6, 59.6], "shear_modulus_bounds_GPa": [31.4, 32.4], "universal_anisotropy_index": 0.17, "bulk_over_shear_modulus": 1.87, "young_moduli_along_x_y_z_GPa": [92.0, 92.0, 95.0], "linear_compressibilities_along_x_y_z_per_TPa": [5.38, 5.38, 6.03], "longitudinal_sound_speed_km_per_s": 4.96, "transverse_sound_speed_km_per_s": 2.77, "mean_sound_speed_km_per_s": 3.09, "debye_temperature_K": 377, "minimum_lattice_thermal_conductivity_W_per_m_K": 0.98}, "ground_state": {"method": "r²SCAN", "program": "dft", "energy_above_hull_meV_per_atom": 43, "magnetic_order": "none"}, "notes_on_the_results": {"notes": ["The remaining notes are on the crystal's structure and ground state.", "Learned potentials relaxed some other structures of this formula and put them higher, and DFT didn't calculate them, so one may still be lower."]}, "run_times": {"this_property": ["r²SCAN relaxation in a fixed cell for the elastic constants, 3 runs (28 atoms, 75 k-points): from 23 s (2 steps) to 40 s (5 steps) on 4 vCPUs, summing to 93 s.", "r²SCAN relaxation in a fixed cell for the elastic constants (28 atoms, 75 k-points, 5 steps): 4 s on one H100 GPU.", "r²SCAN relaxation in a fixed cell for the elastic constants (28 atoms, 75 k-points, 5 steps): 46 s on 16 vCPUs (AMD EPYC).", "Together these used 18 vCPU-minutes and 4 s of an H100."]}}